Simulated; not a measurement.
{"formula": "AgSc(SO4)2", "space_group": "C2/m", "property": "large polarons", "method": {"name": "r²SCAN, by Fröhlich's model and Feynman's solution of it, from the band masses, the Born charges and the vibrations at Γ", "program": "dft", "known_error": "In our tests on six simple semiconductors and halides, the electrons' coupling lay within 20% of the value that follows from measurements in five (listed by Devreese, arXiv:cond-mat/0004497) and was half of it in CuCl (whose measured phonon we took from memory), and holes, edges of d or f bands and compounds of Pb, Bi or Po weren't tested."}, "notes": ["Masses are in electron masses, at the polar phonons' energy from each band edge, and α is the Fröhlich coupling. The model leaves out short-range forces, which can trap a carrier whatever its α.", "Here k is in the reciprocal vectors of the cell that is given.", "The remaining notes are on the crystal's structure and ground state.", "r²SCAN puts Cu's and Ag's filled d levels too high, so such a compound's gap is typically 0.8 to 1.5 eV too narrow, and can close."], "caution": "Some of these results are doubtful; see the notes after them.", "values": {"electron_frohlich_coupling": null, "electron_polaron_binding_meV": null, "electron_polaron_mass_m_e": null, "hole_frohlich_coupling": null, "hole_polaron_binding_meV": null, "hole_polaron_mass_m_e": null, "mean_longitudinal_polar_phonon_meV": null}, "structure": {"cell": {"a": 8.398, "b": 5.345, "c": 7.347, "beta": 92.75}, "sites": [["Ag", "2a", 0, 0, 0], ["Sc", "2c", 0, 0, 0.5], ["S", "4i", 0.3458, 0, 0.2738], ["O", "4i", 0.2309, 0, 0.4206], ["O", "4i", 0.2692, 0, 0.0933], ["O", "8j", 0.0507, 0.2745, 0.7004]], "relaxed_in": "r²SCAN", "starting_structure": "a calculated one from the Alexandria database"}, "ground_state": {"method": "r²SCAN", "program": "dft", "energy_above_hull_meV_per_atom": 15, "magnetic_order": "none"}, "notes_on_the_results": {"notes": ["A polar vibration is so soft that the coupling depends on small errors in the forces. The lowest polar one lies at 29 cm⁻¹, and its kinetic energy is 68% Ag and 19% O. Adding (2.5 meV)² to the square of each vibration's energy changes the coupling by more than our limit of 8%.", "ε∞ is 2.87 and ε₀ is 9.83, and 1/ε∞ − 1/ε₀, as a mean over directions, is 0.242. The longitudinal polar modes that screen most lie between 5 and 153 meV. One mean stands for them only roughly. Of all this, only ε∞ counts as a value.", "Electrons, at the zone-boundary point k = (1, 0, −0.5): the conductivity mass is 2.5, and α uses ⟨√m⟩² = 3.2. Summed over the polar modes, α is 8.36, and with a mean phonon of 46 meV the length √(ħ/2mω) is 5.1 Å. The polaron is bound by 474 meV, and its mass is 420. With the band's anisotropy, the coupling is taken to add to the polaron's mass as α = 10.77 would in a round band. By direction and band, the masses run from about 1.3 to 12 or more, so one mass stands for them only roughly. The polaron's binding and mass are unsure, since so strongly coupled a carrier may well trap itself and hop, which a large polaron's model doesn't describe. Another valley at the zone-boundary point k = (0, 0, 0.5), 0.09 eV further from the gap, is left out. None of these numbers for the electrons counts as a value, since they rest on that soft vibration.", "Holes, at the zone-boundary point k = (1, 0, −0.5): the conductivity mass is 4.2, and α uses ⟨√m⟩² = 5.7. Summed over the polar modes, α is 12.46, and with a mean phonon of 44 meV the length √(ħ/2mω) is 3.9 Å. The polaron is bound by 845 meV, and its mass is 20000. With the band's anisotropy, the coupling is taken to add to the polaron's mass as α = 22.66 would in a round band. By direction and band, the masses run from about 1.5 to 83 or more, so one mass stands for them only roughly. The polaron's binding and mass are unsure, since so strongly coupled a carrier may well trap itself and hop, which a large polaron's model doesn't describe. None of these numbers for the holes counts as a value, since they rest on that soft vibration, and since in r²SCAN another valley at the zone-boundary point k = (0.5, 0.5, −0.5), or a flat stretch of the band, lies within 0.05 eV of their edge, and the model leaves that out."]}, "run_times": {"this_property": ["r²SCAN DFPT Γ-point phonons, permittivity and Born charges with their ground state (12 atoms, 63 k-points, further k-points of its own for the field's response): 23 s on 16 vCPUs (AMD EPYC).", "r²SCAN single point with band energies (12 atoms, 63 k-points, bands at 105 k-points): 7 s on 16 vCPUs (AMD EPYC).", "r²SCAN single point with band energies, 6 runs (12 atoms, 63 k-points): from 10 s (bands at 15 k-points) to 11 s (bands at 22 k-points) on 4 vCPUs (AMD EPYC), summing to 64 s.", "Together these used 12 vCPU-minutes."]}}